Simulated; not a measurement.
{"formula": "YFeSi", "space_group": "P4/nmm", "property": "surface energy and work function", "of": {"face": "(0 0 1)", "termination": "Y, with Si at 0.86 Å beneath it as cut"}, "method": {"name": "r²SCAN on a slab", "program": "dft", "known_error": "In our r²SCAN tests on four faces of Fe and Ni, work functions were 0.25 to 1.0 eV too low, and Fe's mean surface energy matched measurement; other magnets' are untested."}, "notes": ["The slab was started in the crystal's magnetic order, and no other was tried at the face.", "The surface stress is rough: in our test on one face of a metal, it went from 0.8 to 1.9 N/m with the mesh and the thickness.", "The moments are sizes, for each element's outermost atoms, however deep those lie. Each is within a sphere whose radius is about 0.4 of its atom's shortest bond, so a change in that bond at the face changes the value by that alone.", "The cut breaks 25.9 Y–Y (3.65 Å) and 13.0 Y–Si (3.23 Å) bonds per nm², for the two new faces together.", "The slab is bare and stoichiometric. A learned potential (PET-OMat) chose its cut and starting positions, from which r²SCAN relaxed it. A reconstruction may have been missed, and no other thickness was tried.", "The remaining notes are on the crystal's structure and ground state.", "r²SCAN puts the magnetic metals Cr, Fe and Co too low in energy beside many of their compounds, so one that has been made can seem unstable, most of all where that element is among its competing phases.", "r²SCAN can give a metal moments that are too large, or that the real one lacks, and can choose the wrong order."], "caution": "The crystal's structure or ground state is in some doubt; see the notes after the results.", "structure": {"origin_choice": 2, "cell": {"a": 3.929, "c": 7.145}, "sites": [["Y", "2c", 0.25, 0.25, 0.334], ["Fe", "2a", 0.75, 0.25, 0], ["Si", "2c", 0.25, 0.25, 0.7863]], "relaxed_in": "r²SCAN", "starting_structure": "a calculated one from the Open Quantum Materials Database", "slab": {"atoms": 12, "thickness_A": 14.3, "surface_cell": {"a": 3.93, "b": 3.93, "gamma": 90.0}}}, "values": {"surface_energy_J_per_m2": 0.83, "work_function_eV": 2.83, "tensile_surface_stress_averaged_over_directions_N_per_m": 1.1, "outer_atoms_move_out_from_slab_middle_A": {"Y": -0.06}, "moment_within_spheres_of_topmost_atoms_μB": {"Fe": 2.82}, "their_moment_within_spheres_in_the_crystal_μB": {"Fe": 2.76}}, "ground_state": {"method": "r²SCAN", "program": "dft", "energy_above_hull_meV_per_atom": 53, "magnetic_order": "ferromagnetic"}, "notes_on_the_results": {"notes": ["The remaining notes are on the crystal's structure and ground state.", "Learned potentials relaxed some other structures of this formula and put them higher, and DFT didn't calculate them, so one may still be lower."]}, "run_times": {"this_property": ["The learned potential PET-OMat, first guess at the structure, which DFT may not use (6 atoms): 12 s on 4 vCPUs (AMD EPYC).", "The learned potential PET-OMat, screening and relaxations of candidate slabs (at most 96 atoms, 12 faces): 90 s on 16 vCPUs (AMD EPYC).", "r²SCAN relaxation in a fixed cell (12 atoms, 100 k-points, spin-polarised, cell with vacuum, 4 steps): 33 s on 4 vCPUs (AMD EPYC).", "r²SCAN single point, 2 runs (spin-polarised): 31 s (12 atoms, 196 k-points, cell with vacuum) and 58 s (6 atoms, 1,960 k-points) on 4 vCPUs.", "Together these used 33 vCPU-minutes."]}}